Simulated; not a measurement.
{"formula": "Ba4CaCu2O6(CO3)", "space_group": "Amm2", "property": "Pockels effect", "method": {"name": "r²SCAN perturbation theory for χ⁽²⁾, the Raman tensors, the Born charges and the vibrations at Γ, in a clamped cell at 0 K and at low optical frequency", "program": "The DFT code, with our own scripts for combining those by Veithen, Gonze and Ghosez's formula", "known_error": "In our tests on three crystals whose gaps in r²SCAN are under 1.5 eV, CdSe's r was 0.9 times the measured one, GaAs's 1.4 times, and CuCl's had the wrong sign."}, "notes": ["r is in Voigt's notation, with x, y and z along a, b and c. Symmetry gives the entries that aren't listed, and all change sign in the inverted crystal.", "Each largest value is over all polarisations of the light and directions of the field. The field's sense, which isn't given, is the one that makes r positive, and its parts' signs follow that.", "A field E changes the refractive index n by −n³rE/2.", "Copper's filled 3d levels lie too high in r²SCAN, which often makes the gap far too narrow, so the electrons' response may be several times too large."], "caution": "Some of these results are doubtful; see the notes after them.", "values": {"largest_r_pm_per_V": 0.97, "largest_n3r_pm_per_V": 7.24, "largest_n3r_over_the_permittivity_along_the_field_pm_per_V": 0.52, "of_the_largest_r": {"light_polarised": "along a", "field": "along c", "electrons_part_pm_per_V": 1.49, "ions_part_pm_per_V": -0.52, "clamped_permittivity_along_the_field": 16.0, "vibrations_that_give_most": [{"frequency_cm-1": 97, "part_pm_per_V": -0.75, "kinetic_energy": "44% on Ba, 25% on O and 25% on Cu"}, {"frequency_cm-1": 147, "part_pm_per_V": -0.56, "kinetic_energy": "61% on Ba, 19% on Cu and 16% on O"}, {"frequency_cm-1": 152, "part_pm_per_V": 0.53, "kinetic_energy": "58% on Ba, 20% on Cu and 17% on O"}]}, "of_the_largest_n3r_over_the_permittivity": {"light_polarised": "at θ = 51° from z and φ = 0° from x", "field": "at θ = 72° from z and φ = 0° from x", "refractive_index": 1.993, "r_pm_per_V": 0.82, "electrons_part_pm_per_V": 1.6, "ions_part_pm_per_V": -0.78, "clamped_permittivity_along_the_field": 12.5, "vibrations_that_give_most": [{"frequency_cm-1": 132, "part_pm_per_V": -1.42, "kinetic_energy": "76% on O"}, {"frequency_cm-1": 56, "part_pm_per_V": 0.55, "kinetic_energy": "93% on O"}]}, "r_pm_per_V": {"r13": 0.97, "r51": 0.76, "r33": -0.53, "r42": 0.17, "r23": 0.06}, "electrons_parts_pm_per_V": {"r13": 1.49, "r51": 1.33, "r33": 0.68, "r42": -0.17, "r23": -0.17}, "ions_parts_pm_per_V": {"r13": -0.52, "r51": -0.58, "r33": -1.21, "r42": 0.34, "r23": 0.23}, "refractive_indices_for_light_polarised": {"along a": 1.952, "along b": 2.04, "along c": 2.064}}, "structure": {"cell": {"a": 8.188, "b": 8.032, "c": 8.271}, "sites": [["Ba", "8f", 0.2333, 0.2479, 0], ["Ca", "2a", 0, 0, 0.254], ["Cu", "2a", 0, 0, 0.7512], ["Cu", "2b", 0.5, 0, 0.2672], ["C", "2b", 0.5, 0, 0.7776], ["O", "2a", 0, 0, 0.5295], ["O", "2a", 0, 0, 0.9748], ["O", "2b", 0.5, 0, 0.9342], ["O", "4c", 0.2812, 0, 0.2641], ["O", "4c", 0.3624, 0, 0.702], ["O", "4d", 0, 0.2253, 0.7513]], "relaxed_in": "r²SCAN", "starting_structure": "a calculated one from the Materials Project"}, "ground_state": {"method": "r²SCAN", "program": "dft", "energy_above_hull_meV_per_atom": 0, "magnetic_order": "none"}, "notes_on_the_results": {"notes": ["The electrons' response keeps r²SCAN's own gap, which is about 0.6 eV on its k-mesh, though a mesh can miss the band edges. The cell is clamped, as above its acoustic resonances, so the part that a piezoelectric strain adds is left out.", "The product n³r is largest for about the same light and field as r.", "An assumed error of 0.06 eV/Å² in the force constants could change the r in the largest n³r over the permittivity by about 0.29 pm/V.", "The remaining notes are on the crystal's structure and ground state.", "At its size, the gap in r²SCAN is typically 20 to 40% too narrow, by our tests, and can be under half the real one."]}, "run_times": {"this_property": ["r²SCAN DFPT Raman tensors and χ⁽²⁾ with their ground state (17 atoms, 48 k-points, 100-point k-mesh for the density and further k-points of its own for the field's response): 20 min on 16 vCPUs (Intel Xeon).", "r²SCAN DFPT Γ-point phonons, permittivity and Born charges with their ground state (17 atoms, 150 k-points, further k-points of its own for the field's response): 3.8 min on 16 vCPUs (Intel Xeon).", "Together these used 6.2 vCPU-hours."]}}